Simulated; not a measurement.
{"material": "amorphous Hf₀.₆Sc₀.₄O₁.₃₁N₀.₃₃ on GaN", "family": "amorphous insulators on GaN and silicon carbide", "design": {"channel": "GaN", "host": "Hf", "guest": "Sc", "share": 0.4, "nitrogen": 0.2}, "what": "one periodic stack of amorphous Hf₀.₆Sc₀.₄O₁.₃₁N₀.₃₃ and GaN(0001), with two interfaces", "formula": "Ga120Hf25Sc17H18N135O62", "method": "Quenched from the melt with the learned potential PET-MAD, and partly relaxed in r²SCAN with the channel's inner planes held. The barriers use this stack's line-up, HSE06 edges for the channel, and dielectric-dependent PBE0 edges for the vibrating glass. The channel is two mirrored halves, whose backs are capped with hydrogen and face each other across a gap.", "check_against_measurements": {"summary": "Barriers for holes were compared with 18 photoemission values from three groups, mostly of simple oxides on GaN. A change of insulator within one group's values was 0.63 eV off, against 1.03 eV for predicting no change, but among the metal oxides alone it was hardly better than predicting no change. Barriers for electrons failed the same check (1.6 eV off, no better than no change), and oxynitrides, the interface's own dipole and the other properties are unchecked.", "properties": {"barrier for holes": {"bar": "missed, with an error in a change of 0.63 eV, where 0.5 was allowed and predicting no change gives 1.03", "least_change_taken_as_resolved": "0.65 eV"}}, "failed": {"barrier for electrons": "an error in a change of 1.63 eV, against a bar of 0.50 and 1.60 for predicting no change"}}, "known_limit": "Against 12 measured cases on GaN and SiC, ten of this method's conduction edges were within about 0.8 eV, as often high as low. MgO's was about 3 eV too low, and that of an oxide of Al and Ti 1.5 eV too high. So a change in the barrier for electrons between insulators was no better than predicting none.", "caveats": ["By our own rule, a cell is partly crystallised if its cations' strongest Bragg peak is over half a perfect crystal's. Glassy ones have 0.15 to 0.4 of it, and some lie between.", "The hybrid's gaps of these glasses can miss those of real films by about 2 eV either way. Silica's is 9.9 eV against a measured 8.9 (Afanas'ev and Stesmans, 2000), and MgO's barriers on GaN are 2.3 eV for holes and 0.1 for electrons, against a measured 1.2 and 2.8 (Supardan and colleagues, 2019)."], "against_photoemission": "This very pair wasn't compared. In the check's HfO₂ on GaN, the barrier for holes is 0.31 eV above the median of 2 series of measurements (whose values span 1.3 eV). Nitrogen moves the valence edge, and this design may miss by another amount.", "quench_ps": 13.8, "partly_crystallised": false, "strongest_bragg_peak_of_the_cations": 0.436, "barriers_ev": {"electrons": 1.527, "holes": -0.098}, "r2scan_gap_at_one_k_point_ev": 1.966, "largest_force_left_ev_angstrom": 0.082, "structure_from_learned_potential": {"lattice_angstrom": [[9.567, 5.524, 0.0], [-9.567, 5.524, 0.0], [0.0, 0.0, 45.858]], "sites_fractional": [["Ga", 0.0038, 0.504, 0.6114], ["Ga", 0.1681, 0.8356, 0.614], ["Ga", 0.9999, 0.9993, 0.6102], ["Ga", 0.1686, 0.3402, 0.6109], ["Ga", 0.3336, 0.6703, 0.6151], ["Ga", 0.3342, 0.1671, 0.6086], ["Ga", 0.5, 0.5048, 0.6106], ["Ga", 0.667, 0.8362, 0.6114], ["Ga", 0.4989, 0.001, 0.6123], ["Ga", 0.6674, 0.3362, 0.61], ["Ga", 0.8352, 0.6675, 0.6115], ["Ga", 0.832, 0.1687, 0.6115], ["N", 0.1697, 0.6707, 0.5985], ["N", 0.3328, 0.9985, 0.5973], ["N", 0.1667, 0.1701, 0.5979], ["N", 0.3344, 0.5059, 0.598], ["N", 0.4993, 0.8343, 0.5984], ["N", 0.5007, 0.338, 0.597], ["N", 0.6691, 0.6698, 0.598], ["N", 0.8331, 0.0012, 0.5976], ["N", 0.665, 0.1674, 0.5983], ["N", 0.8359, 0.5021, 0.5975], ["N", 0.0017, 0.8337, 0.598], ["N", 0.9995, 0.336, 0.5976], ["Ga", 0.1678, 0.6677, 0.5558], ["Ga", 0.333, 0.9985, 0.555], ["Ga", 0.1664, 0.1673, 0.5548], ["Ga", 0.3334, 0.5016, 0.5553], ["Ga", 0.4992, 0.8329, 0.5557], ["Ga", 0.5004, 0.3344, 0.5545], ["Ga", 0.6674, 0.6673, 0.5551], ["Ga", 0.833, 0.9999, 0.555], ["Ga", 0.6661, 0.1661, 0.5552], ["Ga", 0.8343, 0.5007, 0.5549], ["Ga", 0.0008, 0.833, 0.5553], ["Ga", 0.9998, 0.3339, 0.555], ["N", 0.0, 0.5, 0.5412], ["N", 0.1667, 0.8333, 0.5412], ["N", 0.0, 0.0, 0.5412], ["N", 0.1667, 0.3333, 0.5412], ["N", 0.3333, 0.6667, 0.5412], ["N", 0.3333, 0.1667, 0.5412], ["N", 0.5, 0.5, 0.5412], ["N", 0.6667, 0.8333, 0.5412], ["N", 0.5, 0.0, 0.5412], ["N", 0.6667, 0.3333, 0.5412], ["N", 0.8333, 0.6667, 0.5412], ["N", 0.8333, 0.1667, 0.5412], ["Ga", 0.0, 0.5, 0.4986], ["Ga", 0.1667, 0.8333, 0.4986], ["Ga", 0.0, 0.0, 0.4986], ["Ga", 0.1667, 0.3333, 0.4986], ["Ga", 0.3333, 0.6667, 0.4986], ["Ga", 0.3333, 0.1667, 0.4986], ["Ga", 0.5, 0.5, 0.4986], ["Ga", 0.6667, 0.8333, 0.4986], ["Ga", 0.5, 0.0, 0.4986], ["Ga", 0.6667, 0.3333, 0.4986], ["Ga", 0.8333, 0.6667, 0.4986], ["Ga", 0.8333, 0.1667, 0.4986], ["N", 0.1667, 0.6667, 0.4846], ["N", 0.3333, 1.0, 0.4846], ["N", 0.1667, 0.1667, 0.4846], ["N", 0.3333, 0.5, 0.4846], ["N", 0.5, 0.8333, 0.4846], ["N", 0.5, 0.3333, 0.4846], ["N", 0.6667, 0.6667, 0.4846], ["N", 0.8333, 1.0, 0.4846], ["N", 0.6667, 0.1667, 0.4846], ["N", 0.8333, 0.5, 0.4846], ["N", 0.0, 0.8333, 0.4846], ["N", 1.0, 0.3333, 0.4846], ["Ga", 0.1667, 0.6667, 0.4419], ["Ga", 0.3333, 1.0, 0.4419], ["Ga", 0.1667, 0.1667, 0.4419], ["Ga", 0.3333, 0.5, 0.4419], ["Ga", 0.5, 0.8333, 0.4419], ["Ga", 0.5, 0.3333, 0.4419], ["Ga", 0.6667, 0.6667, 0.4419], ["Ga", 0.8333, 1.0, 0.4419], ["Ga", 0.6667, 0.1667, 0.4419], ["Ga", 0.8333, 0.5, 0.4419], ["Ga", 0.0, 0.8333, 0.4419], ["Ga", 1.0, 0.3333, 0.4419], ["N", 0.0, 0.5, 0.428], ["N", 0.1667, 0.8333, 0.428], ["N", 0.0, 0.0, 0.428], ["N", 0.1667, 0.3333, 0.428], ["N", 0.3333, 0.6667, 0.428], ["N", 0.3333, 0.1667, 0.428], ["N", 0.5, 0.5, 0.428], ["N", 0.6667, 0.8333, 0.428], ["N", 0.5, 0.0, 0.428], ["N", 0.6667, 0.3333, 0.428], ["N", 0.8333, 0.6667, 0.428], ["N", 0.8333, 0.1667, 0.428], ["Ga", 0.0, 0.5, 0.3853], ["Ga", 0.1667, 0.8333, 0.3853], ["Ga", 0.0, 0.0, 0.3853], ["Ga", 0.1667, 0.3333, 0.3853], ["Ga", 0.3333, 0.6667, 0.3853], ["Ga", 0.3333, 0.1667, 0.3853], ["Ga", 0.5, 0.5, 0.3853], ["Ga", 0.6667, 0.8333, 0.3853], ["Ga", 0.5, 0.0, 0.3853], ["Ga", 0.6667, 0.3333, 0.3853], ["Ga", 0.8333, 0.6667, 0.3853], ["Ga", 0.8333, 0.1667, 0.3853], ["N", 0.1667, 0.6667, 0.3713], ["N", 0.3333, 1.0, 0.3713], ["N", 0.1667, 0.1667, 0.3713], ["N", 0.3333, 0.5, 0.3713], ["N", 0.5, 0.8333, 0.3713], ["N", 0.5, 0.3333, 0.3713], ["N", 0.6667, 0.6667, 0.3713], ["N", 0.8333, 1.0, 0.3713], ["N", 0.6667, 0.1667, 0.3713], ["N", 0.8333, 0.5, 0.3713], ["N", 0.0, 0.8333, 0.3713], ["N", 1.0, 0.3333, 0.3713], ["H", 0.3333, 1.0, 0.3491], ["H", 0.1667, 0.1667, 0.3491], ["H", 0.3333, 0.5, 0.3491], ["H", 0.5, 0.8333, 0.3491], ["H", 0.6667, 0.6667, 0.3491], ["H", 0.6667, 0.1667, 0.3491], ["H", 0.8333, 0.5, 0.3491], ["H", 0.0, 0.8333, 0.3491], ["H", 1.0, 0.3333, 0.3491], ["Ga", 0.0001, 0.4988, 0.9994], ["Ga", 0.1692, 0.8333, 0.9994], ["Ga", 0.0007, 0.0, 0.0084], ["Ga", 0.1658, 0.3346, 0.0008], ["Ga", 0.3327, 0.6633, 0.0009], ["Ga", 0.3334, 0.1616, 0.9983], ["Ga", 0.4977, 0.4958, 0.9997], ["Ga", 0.6654, 0.8297, 0.9999], ["Ga", 0.503, 0.0002, 0.0001], ["Ga", 0.6661, 0.3315, 0.9996], ["Ga", 0.833, 0.6649, 0.9996], ["Ga", 0.8334, 0.1662, 0.9991], ["N", 0.1664, 0.6661, 0.014], ["N", 0.3333, 0.9979, 0.0141], ["N", 0.1687, 0.1674, 0.014], ["N", 0.3338, 0.4986, 0.0148], ["N", 0.501, 0.831, 0.0141], ["N", 0.4987, 0.3302, 0.0135], ["N", 0.6661, 0.6639, 0.0133], ["N", 0.8315, 0.9971, 0.0142], ["N", 0.6678, 0.1669, 0.0146], ["N", 0.8327, 0.4996, 0.0135], ["N", 0.0013, 0.8321, 0.0141], ["N", 0.999, 0.3318, 0.0143], ["Ga", 0.1666, 0.6663, 0.0565], ["Ga", 0.3335, 0.9999, 0.0564], ["Ga", 0.1696, 0.1691, 0.0574], ["Ga", 0.334, 0.5004, 0.0569], ["Ga", 0.4998, 0.8331, 0.0566], ["Ga", 0.5004, 0.3331, 0.0561], ["Ga", 0.6664, 0.666, 0.0563], ["Ga", 0.831, 0.0, 0.0575], ["Ga", 0.6667, 0.1671, 0.0566], ["Ga", 0.833, 0.4992, 0.0563], ["Ga", 0.0004, 0.831, 0.0575], ["Ga", 0.9996, 0.3333, 0.0565], ["N", 0.0, 0.5, 0.0706], ["N", 0.1667, 0.8333, 0.0706], ["N", 0.0, 0.0, 0.0706], ["N", 0.1667, 0.3333, 0.0706], ["N", 0.3333, 0.6667, 0.0706], ["N", 0.3333, 0.1667, 0.0706], ["N", 0.5, 0.5, 0.0706], ["N", 0.6667, 0.8333, 0.0706], ["N", 0.5, 0.0, 0.0706], ["N", 0.6667, 0.3333, 0.0706], ["N", 0.8333, 0.6667, 0.0706], ["N", 0.8333, 0.1667, 0.0706], ["Ga", 0.0, 0.5, 0.1133], ["Ga", 0.1667, 0.8333, 0.1133], ["Ga", 0.0, 0.0, 0.1133], ["Ga", 0.1667, 0.3333, 0.1133], ["Ga", 0.3333, 0.6667, 0.1133], ["Ga", 0.3333, 0.1667, 0.1133], ["Ga", 0.5, 0.5, 0.1133], ["Ga", 0.6667, 0.8333, 0.1133], ["Ga", 0.5, 0.0, 0.1133], ["Ga", 0.6667, 0.3333, 0.1133], ["Ga", 0.8333, 0.6667, 0.1133], ["Ga", 0.8333, 0.1667, 0.1133], ["N", 0.1667, 0.6667, 0.1272], ["N", 0.3333, 1.0, 0.1272], ["N", 0.1667, 0.1667, 0.1272], ["N", 0.3333, 0.5, 0.1272], ["N", 0.5, 0.8333, 0.1272], ["N", 0.5, 0.3333, 0.1272], ["N", 0.6667, 0.6667, 0.1272], ["N", 0.8333, 1.0, 0.1272], ["N", 0.6667, 0.1667, 0.1272], ["N", 0.8333, 0.5, 0.1272], ["N", 0.0, 0.8333, 0.1272], ["N", 1.0, 0.3333, 0.1272], ["Ga", 0.1667, 0.6667, 0.1699], ["Ga", 0.3333, 1.0, 0.1699], ["Ga", 0.1667, 0.1667, 0.1699], ["Ga", 0.3333, 0.5, 0.1699], ["Ga", 0.5, 0.8333, 0.1699], ["Ga", 0.5, 0.3333, 0.1699], ["Ga", 0.6667, 0.6667, 0.1699], ["Ga", 0.8333, 1.0, 0.1699], ["Ga", 0.6667, 0.1667, 0.1699], ["Ga", 0.8333, 0.5, 0.1699], ["Ga", 0.0, 0.8333, 0.1699], ["Ga", 1.0, 0.3333, 0.1699], ["N", 0.0, 0.5, 0.1839], ["N", 0.1667, 0.8333, 0.1839], ["N", 0.0, 0.0, 0.1839], ["N", 0.1667, 0.3333, 0.1839], ["N", 0.3333, 0.6667, 0.1839], ["N", 0.3333, 0.1667, 0.1839], ["N", 0.5, 0.5, 0.1839], ["N", 0.6667, 0.8333, 0.1839], ["N", 0.5, 0.0, 0.1839], ["N", 0.6667, 0.3333, 0.1839], ["N", 0.8333, 0.6667, 0.1839], ["N", 0.8333, 0.1667, 0.1839], ["Ga", 0.0, 0.5, 0.2265], ["Ga", 0.1667, 0.8333, 0.2265], ["Ga", 0.0, 0.0, 0.2265], ["Ga", 0.1667, 0.3333, 0.2265], ["Ga", 0.3333, 0.6667, 0.2265], ["Ga", 0.3333, 0.1667, 0.2265], ["Ga", 0.5, 0.5, 0.2265], ["Ga", 0.6667, 0.8333, 0.2265], ["Ga", 0.5, 0.0, 0.2265], ["Ga", 0.6667, 0.3333, 0.2265], ["Ga", 0.8333, 0.6667, 0.2265], ["Ga", 0.8333, 0.1667, 0.2265], ["N", 0.1667, 0.6667, 0.2405], ["N", 0.3333, 1.0, 0.2405], ["N", 0.1667, 0.1667, 0.2405], ["N", 0.3333, 0.5, 0.2405], ["N", 0.5, 0.8333, 0.2405], ["N", 0.5, 0.3333, 0.2405], ["N", 0.6667, 0.6667, 0.2405], ["N", 0.8333, 1.0, 0.2405], ["N", 0.6667, 0.1667, 0.2405], ["N", 0.8333, 0.5, 0.2405], ["N", 0.0, 0.8333, 0.2405], ["N", 1.0, 0.3333, 0.2405], ["H", 0.3333, 1.0, 0.2627], ["H", 0.1667, 0.1667, 0.2627], ["H", 0.3333, 0.5, 0.2627], ["H", 0.5, 0.8333, 0.2627], ["H", 0.6667, 0.6667, 0.2627], ["H", 0.6667, 0.1667, 0.2627], ["H", 0.8333, 0.5, 0.2627], ["H", 0.0, 0.8333, 0.2627], ["H", 1.0, 0.3333, 0.2627], ["N", 0.1703, 0.847, 0.6557], ["Sc", 0.6701, 0.6744, 0.6751], ["O", 0.3559, 0.9853, 0.9125], ["O", 0.4822, 0.8122, 0.9118], ["O", 0.3503, 0.4066, 0.7442], ["O", 0.0846, 0.6288, 0.7772], ["O", 0.5544, 0.2452, 0.8334], ["O", 0.4932, 0.6586, 0.7024], ["N", 0.9845, 0.6557, 0.7046], ["O", 0.6701, 0.3584, 0.6503], ["O", 0.8461, 0.4902, 0.9054], ["N", 0.3534, 0.3819, 0.8389], ["O", 0.174, 0.1479, 0.7605], ["Hf", 0.3276, 0.3215, 0.9355], ["O", 0.9292, 0.305, 0.839], ["Sc", 0.3188, 0.7064, 0.8724], ["O", 0.4851, 0.2919, 0.7655], ["O", 0.6515, 0.8246, 0.6526], ["Hf", 0.306, 0.2076, 0.7264], ["O", 0.8095, 0.3424, 0.7066], ["O", 0.1814, 0.3493, 0.9607], ["Sc", 0.9624, 0.4384, 0.8716], ["O", 0.2725, 0.774, 0.8333], ["O", 0.8175, 0.9736, 0.9105], ["Hf", 0.002, 0.1699, 0.6687], ["Hf", 0.1274, 0.0257, 0.8389], ["Hf", 0.4958, 0.3376, 0.6724], ["Sc", 0.9847, 0.1502, 0.8969], ["O", 0.8328, 0.6649, 0.6526], ["N", 0.0497, 0.1437, 0.8557], ["O", 0.6171, 0.9646, 0.7129], ["Hf", 0.8177, 0.8072, 0.9292], ["Hf", 0.8946, 0.2294, 0.7956], ["O", 0.8118, 0.5031, 0.7522], ["Hf", 0.5347, 0.5817, 0.8285], ["O", 0.1799, 0.0223, 0.7016], ["O", 0.3263, 0.492, 0.9123], ["Sc", 0.6422, 0.3285, 0.7353], ["O", 0.9546, 0.8388, 0.7584], ["Hf", 0.1635, 0.677, 0.6801], ["N", 0.0278, 0.8489, 0.8142], ["Sc", 0.8066, 0.8393, 0.7888], ["O", 0.1644, 0.825, 0.9586], ["Hf", 0.4133, 0.256, 0.8584], ["O", 0.6693, 0.162, 0.9121], ["O", 0.621, 0.1449, 0.7498], ["Sc", 0.4472, 0.7817, 0.8067], ["Hf", 0.4659, 0.943, 0.7434], ["N", 0.506, 0.9954, 0.9595], ["Sc", 0.0005, 0.5068, 0.7408], ["O", 0.9986, 0.8332, 0.9117], ["Hf", 0.661, 0.4832, 0.8993], ["O", 0.1485, 0.1622, 0.9166], ["O", 0.6328, 0.7847, 0.8106], ["Hf", 0.4861, 0.1456, 0.7926], ["O", 0.1149, 0.3148, 0.7995], ["O", 0.6668, 0.499, 0.7001], ["O", 0.4976, 0.9697, 0.7928], ["O", 0.6772, 0.6952, 0.7541], ["Hf", 0.5104, 0.8429, 0.6774], ["O", 0.8462, 0.037, 0.7885], ["O", 0.6665, 0.3239, 0.9582], ["O", 0.3439, 0.8565, 0.7036], ["Sc", 0.1472, 0.9696, 0.7744], ["Hf", 0.4974, 0.1577, 0.935], ["N", 0.2916, 0.1252, 0.8114], ["Hf", 0.1479, 0.3438, 0.8417], ["O", 0.4999, 0.5087, 0.6519], ["O", 0.6709, 0.8247, 0.9583], ["O", 0.1587, 0.3475, 0.6516], ["O", 0.0051, 0.5247, 0.6525], ["O", 0.3183, 0.323, 0.6915], ["Hf", 0.3369, 0.0151, 0.6779], ["N", 0.9936, 0.3385, 0.9073], ["O", 0.6287, 0.4791, 0.857], ["Sc", 0.3017, 0.4967, 0.6818], ["O", 0.1612, 0.5191, 0.8605], ["Hf", 0.8377, 0.6806, 0.7335], ["O", 0.9998, 0.0023, 0.6512], ["O", 0.8569, 0.6915, 0.9596], ["N", 0.3357, 0.1624, 0.9574], ["O", 0.3302, 0.6555, 0.96], ["Sc", 0.2997, 0.3189, 0.7868], ["Hf", 0.6655, 0.998, 0.934], ["Sc", 0.0061, 0.667, 0.935], ["O", 0.4527, 0.6877, 0.8491], ["N", 0.3288, 0.6722, 0.6569], ["Hf", 0.8377, 0.49, 0.6768], ["O", 0.4807, 0.4895, 0.9595], ["Hf", 0.1565, 0.4852, 0.9332], ["O", 0.1681, 0.5339, 0.7081], ["Sc", 0.7983, 0.1656, 0.7238], ["O", 0.9284, 0.3091, 0.7555], ["N", 0.6596, 0.6545, 0.9096], ["Sc", 0.0085, 0.8583, 0.6785], ["Sc", 0.1886, 0.0039, 0.9163], ["O", 0.8278, 0.7994, 0.7005], ["O", 0.8426, 0.1667, 0.6513], ["O", 0.957, 0.154, 0.7089], ["Hf", 0.0816, 0.6982, 0.8157], ["O", 0.4235, 0.7554, 0.7598], ["N", 0.4694, 0.1972, 0.7051], ["Sc", 0.3376, 0.8287, 0.9381], ["O", 0.4177, 0.5504, 0.7923], ["O", 0.2532, 0.0629, 0.8723], ["Hf", 0.7311, 0.4353, 0.8206], ["O", 0.3298, 0.0056, 0.7577], ["Sc", 0.4928, 0.6512, 0.9326], ["Hf", 0.8369, 0.3194, 0.9368], ["O", 0.6916, 0.5737, 0.8049], ["N", 0.82, 0.1526, 0.9588], ["O", 0.1743, 0.6635, 0.9111], ["N", 0.4725, 0.304, 0.9045], ["O", 0.7327, 0.2841, 0.7971], ["N", 0.9993, 0.4957, 0.9584], ["Hf", 0.4752, 0.6117, 0.7481], ["O", 0.3658, 0.1678, 0.6483], ["O", 0.4902, 0.9884, 0.6535], ["O", 0.9186, 0.5501, 0.8395]]}, "structure_after_r2scan": {"lattice_angstrom": [[9.567, 5.524, 0.0], [-9.567, 5.524, 0.0], [0.0, 0.0, 45.858]], "sites_fractional": [["Ga", 0.0036, 0.5048, 0.6117], ["Ga", 0.1682, 0.8363, 0.6144], ["Ga", 0.9998, 0.9996, 0.6105], ["Ga", 0.1686, 0.3406, 0.6113], ["Ga", 0.3336, 0.6704, 0.6154], ["Ga", 0.3352, 0.1676, 0.6089], ["Ga", 0.5, 0.5051, 0.6108], ["Ga", 0.6668, 0.8365, 0.6116], ["Ga", 0.4992, 0.0011, 0.6125], ["Ga", 0.6678, 0.337, 0.6102], ["Ga", 0.8351, 0.6681, 0.6117], ["Ga", 0.8327, 0.169, 0.6115], ["N", 0.1694, 0.671, 0.5985], ["N", 0.3336, 0.9995, 0.5974], ["N", 0.1673, 0.1704, 0.5981], ["N", 0.3342, 0.5058, 0.598], ["N", 0.4997, 0.8349, 0.5984], ["N", 0.5013, 0.3386, 0.5969], ["N", 0.669, 0.6704, 0.598], ["N", 0.8333, 0.0015, 0.5976], ["N", 0.6653, 0.1679, 0.5983], ["N", 0.8362, 0.5029, 0.5975], ["N", 0.0016, 0.8344, 0.598], ["N", 0.0, 0.337, 0.5976], ["Ga", 0.1678, 0.6678, 0.5561], ["Ga", 0.3331, 0.9986, 0.5552], ["Ga", 0.1665, 0.1675, 0.5552], ["Ga", 0.3334, 0.5016, 0.5555], ["Ga", 0.4991, 0.8329, 0.5559], ["Ga", 0.5005, 0.3345, 0.5547], ["Ga", 0.6674, 0.6674, 0.5553], ["Ga", 0.8329, 0.9999, 0.5552], ["Ga", 0.666, 0.1661, 0.5554], ["Ga", 0.8344, 0.5008, 0.5551], ["Ga", 0.0009, 0.8331, 0.5555], ["Ga", 1.0, 0.3342, 0.5553], ["N", 0.0, 0.5, 0.5412], ["N", 0.1667, 0.8333, 0.5412], ["N", 0.0, 0.0, 0.5412], ["N", 0.1667, 0.3333, 0.5412], ["N", 0.3333, 0.6667, 0.5412], ["N", 0.3333, 0.1667, 0.5412], ["N", 0.5, 0.5, 0.5412], ["N", 0.6667, 0.8333, 0.5412], ["N", 0.5, 0.0, 0.5412], ["N", 0.6667, 0.3333, 0.5412], ["N", 0.8333, 0.6667, 0.5412], ["N", 0.8333, 0.1667, 0.5412], ["Ga", 0.0, 0.5, 0.4986], ["Ga", 0.1667, 0.8333, 0.4986], ["Ga", 0.0, 0.0, 0.4986], ["Ga", 0.1667, 0.3333, 0.4986], ["Ga", 0.3333, 0.6667, 0.4986], ["Ga", 0.3333, 0.1667, 0.4986], ["Ga", 0.5, 0.5, 0.4986], ["Ga", 0.6667, 0.8333, 0.4986], ["Ga", 0.5, 0.0, 0.4986], ["Ga", 0.6667, 0.3333, 0.4986], ["Ga", 0.8333, 0.6667, 0.4986], ["Ga", 0.8333, 0.1667, 0.4986], ["N", 0.1667, 0.6667, 0.4846], ["N", 0.3333, 1.0, 0.4846], ["N", 0.1667, 0.1667, 0.4846], ["N", 0.3333, 0.5, 0.4846], ["N", 0.5, 0.8333, 0.4846], ["N", 0.5, 0.3333, 0.4846], ["N", 0.6667, 0.6667, 0.4846], ["N", 0.8333, 1.0, 0.4846], ["N", 0.6667, 0.1667, 0.4846], ["N", 0.8333, 0.5, 0.4846], ["N", 0.0, 0.8333, 0.4846], ["N", 1.0, 0.3333, 0.4846], ["Ga", 0.1667, 0.6667, 0.4419], ["Ga", 0.3333, 1.0, 0.4419], ["Ga", 0.1667, 0.1667, 0.4419], ["Ga", 0.3333, 0.5, 0.4419], ["Ga", 0.5, 0.8333, 0.4419], ["Ga", 0.5, 0.3333, 0.4419], ["Ga", 0.6667, 0.6667, 0.4419], ["Ga", 0.8333, 1.0, 0.4419], ["Ga", 0.6667, 0.1667, 0.4419], ["Ga", 0.8333, 0.5, 0.4419], ["Ga", 0.0, 0.8333, 0.4419], ["Ga", 1.0, 0.3333, 0.4419], ["N", 0.0, 0.5, 0.428], ["N", 0.1667, 0.8333, 0.428], ["N", 0.0, 0.0, 0.428], ["N", 0.1667, 0.3333, 0.428], ["N", 0.3333, 0.6667, 0.428], ["N", 0.3333, 0.1667, 0.428], ["N", 0.5, 0.5, 0.428], ["N", 0.6667, 0.8333, 0.428], ["N", 0.5, 0.0, 0.428], ["N", 0.6667, 0.3333, 0.428], ["N", 0.8333, 0.6667, 0.428], ["N", 0.8333, 0.1667, 0.428], ["Ga", 0.0, 0.5, 0.3853], ["Ga", 0.1667, 0.8333, 0.3853], ["Ga", 0.0, 0.0, 0.3853], ["Ga", 0.1667, 0.3333, 0.3853], ["Ga", 0.3333, 0.6667, 0.3853], ["Ga", 0.3333, 0.1667, 0.3853], ["Ga", 0.5, 0.5, 0.3853], ["Ga", 0.6667, 0.8333, 0.3853], ["Ga", 0.5, 0.0, 0.3853], ["Ga", 0.6667, 0.3333, 0.3853], ["Ga", 0.8333, 0.6667, 0.3853], ["Ga", 0.8333, 0.1667, 0.3853], ["N", 0.1667, 0.6667, 0.3713], ["N", 0.3333, 1.0, 0.3713], ["N", 0.1667, 0.1667, 0.3713], ["N", 0.3333, 0.5, 0.3713], ["N", 0.5, 0.8333, 0.3713], ["N", 0.5, 0.3333, 0.3713], ["N", 0.6667, 0.6667, 0.3713], ["N", 0.8333, 1.0, 0.3713], ["N", 0.6667, 0.1667, 0.3713], ["N", 0.8333, 0.5, 0.3713], ["N", 0.0, 0.8333, 0.3713], ["N", 1.0, 0.3333, 0.3713], ["H", 0.3333, 1.0, 0.3491], ["H", 0.1667, 0.1667, 0.3491], ["H", 0.3333, 0.5, 0.3491], ["H", 0.5, 0.8333, 0.3491], ["H", 0.6667, 0.6667, 0.3491], ["H", 0.6667, 0.1667, 0.3491], ["H", 0.8333, 0.5, 0.3491], ["H", 0.0, 0.8333, 0.3491], ["H", 1.0, 0.3333, 0.3491], ["Ga", 0.9992, 0.4971, 0.9991], ["Ga", 0.1683, 0.8317, 0.9992], ["Ga", 0.0002, 0.9992, 0.0079], ["Ga", 0.1648, 0.3334, 0.0007], ["Ga", 0.3319, 0.662, 0.0007], ["Ga", 0.3332, 0.1604, 0.9981], ["Ga", 0.4963, 0.4939, 0.9996], ["Ga", 0.6644, 0.8281, 0.9995], ["Ga", 0.5019, 0.9985, 0.9997], ["Ga", 0.6652, 0.3304, 0.9991], ["Ga", 0.8321, 0.6638, 0.9994], ["Ga", 0.8319, 0.1644, 0.9985], ["N", 0.1658, 0.6647, 0.014], ["N", 0.3324, 0.9962, 0.0141], ["N", 0.1682, 0.1665, 0.014], ["N", 0.3328, 0.4973, 0.0148], ["N", 0.5005, 0.8294, 0.014], ["N", 0.4985, 0.3292, 0.0135], ["N", 0.6652, 0.6625, 0.0132], ["N", 0.8305, 0.9954, 0.014], ["N", 0.667, 0.1661, 0.0144], ["N", 0.8318, 0.4985, 0.0134], ["N", 0.0006, 0.8311, 0.014], ["N", 0.9979, 0.33, 0.0143], ["Ga", 0.1665, 0.6661, 0.0563], ["Ga", 0.3336, 0.9997, 0.0562], ["Ga", 0.1695, 0.1691, 0.0572], ["Ga", 0.3338, 0.5002, 0.0568], ["Ga", 0.4998, 0.8331, 0.0564], ["Ga", 0.5004, 0.3329, 0.056], ["Ga", 0.6661, 0.6658, 0.0561], ["Ga", 0.8308, 0.9999, 0.0572], ["Ga", 0.6665, 0.167, 0.0563], ["Ga", 0.8329, 0.499, 0.056], ["Ga", 0.0004, 0.831, 0.0572], ["Ga", 0.9994, 0.3331, 0.0563], ["N", 0.0, 0.5, 0.0706], ["N", 0.1667, 0.8333, 0.0706], ["N", 0.0, 0.0, 0.0706], ["N", 0.1667, 0.3333, 0.0706], ["N", 0.3333, 0.6667, 0.0706], ["N", 0.3333, 0.1667, 0.0706], ["N", 0.5, 0.5, 0.0706], ["N", 0.6667, 0.8333, 0.0706], ["N", 0.5, 0.0, 0.0706], ["N", 0.6667, 0.3333, 0.0706], ["N", 0.8333, 0.6667, 0.0706], ["N", 0.8333, 0.1667, 0.0706], ["Ga", 0.0, 0.5, 0.1133], ["Ga", 0.1667, 0.8333, 0.1133], ["Ga", 0.0, 0.0, 0.1133], ["Ga", 0.1667, 0.3333, 0.1133], ["Ga", 0.3333, 0.6667, 0.1133], ["Ga", 0.3333, 0.1667, 0.1133], ["Ga", 0.5, 0.5, 0.1133], ["Ga", 0.6667, 0.8333, 0.1133], ["Ga", 0.5, 0.0, 0.1133], ["Ga", 0.6667, 0.3333, 0.1133], ["Ga", 0.8333, 0.6667, 0.1133], ["Ga", 0.8333, 0.1667, 0.1133], ["N", 0.1667, 0.6667, 0.1272], ["N", 0.3333, 1.0, 0.1272], ["N", 0.1667, 0.1667, 0.1272], ["N", 0.3333, 0.5, 0.1272], ["N", 0.5, 0.8333, 0.1272], ["N", 0.5, 0.3333, 0.1272], ["N", 0.6667, 0.6667, 0.1272], ["N", 0.8333, 1.0, 0.1272], ["N", 0.6667, 0.1667, 0.1272], ["N", 0.8333, 0.5, 0.1272], ["N", 0.0, 0.8333, 0.1272], ["N", 1.0, 0.3333, 0.1272], ["Ga", 0.1667, 0.6667, 0.1699], ["Ga", 0.3333, 1.0, 0.1699], ["Ga", 0.1667, 0.1667, 0.1699], ["Ga", 0.3333, 0.5, 0.1699], ["Ga", 0.5, 0.8333, 0.1699], ["Ga", 0.5, 0.3333, 0.1699], ["Ga", 0.6667, 0.6667, 0.1699], ["Ga", 0.8333, 1.0, 0.1699], ["Ga", 0.6667, 0.1667, 0.1699], ["Ga", 0.8333, 0.5, 0.1699], ["Ga", 0.0, 0.8333, 0.1699], ["Ga", 1.0, 0.3333, 0.1699], ["N", 0.0, 0.5, 0.1839], ["N", 0.1667, 0.8333, 0.1839], ["N", 0.0, 0.0, 0.1839], ["N", 0.1667, 0.3333, 0.1839], ["N", 0.3333, 0.6667, 0.1839], ["N", 0.3333, 0.1667, 0.1839], ["N", 0.5, 0.5, 0.1839], ["N", 0.6667, 0.8333, 0.1839], ["N", 0.5, 0.0, 0.1839], ["N", 0.6667, 0.3333, 0.1839], ["N", 0.8333, 0.6667, 0.1839], ["N", 0.8333, 0.1667, 0.1839], ["Ga", 0.0, 0.5, 0.2265], ["Ga", 0.1667, 0.8333, 0.2265], ["Ga", 0.0, 0.0, 0.2265], ["Ga", 0.1667, 0.3333, 0.2265], ["Ga", 0.3333, 0.6667, 0.2265], ["Ga", 0.3333, 0.1667, 0.2265], ["Ga", 0.5, 0.5, 0.2265], ["Ga", 0.6667, 0.8333, 0.2265], ["Ga", 0.5, 0.0, 0.2265], ["Ga", 0.6667, 0.3333, 0.2265], ["Ga", 0.8333, 0.6667, 0.2265], ["Ga", 0.8333, 0.1667, 0.2265], ["N", 0.1667, 0.6667, 0.2405], ["N", 0.3333, 1.0, 0.2405], ["N", 0.1667, 0.1667, 0.2405], ["N", 0.3333, 0.5, 0.2405], ["N", 0.5, 0.8333, 0.2405], ["N", 0.5, 0.3333, 0.2405], ["N", 0.6667, 0.6667, 0.2405], ["N", 0.8333, 1.0, 0.2405], ["N", 0.6667, 0.1667, 0.2405], ["N", 0.8333, 0.5, 0.2405], ["N", 0.0, 0.8333, 0.2405], ["N", 1.0, 0.3333, 0.2405], ["H", 0.3333, 1.0, 0.2627], ["H", 0.1667, 0.1667, 0.2627], ["H", 0.3333, 0.5, 0.2627], ["H", 0.5, 0.8333, 0.2627], ["H", 0.6667, 0.6667, 0.2627], ["H", 0.6667, 0.1667, 0.2627], ["H", 0.8333, 0.5, 0.2627], ["H", 0.0, 0.8333, 0.2627], ["H", 1.0, 0.3333, 0.2627], ["N", 0.1719, 0.8493, 0.6556], ["Sc", 0.6707, 0.6755, 0.6754], ["O", 0.353, 0.9807, 0.9122], ["O", 0.4783, 0.8077, 0.9115], ["O", 0.3503, 0.4096, 0.7442], ["O", 0.0834, 0.6332, 0.7777], ["O", 0.5514, 0.2384, 0.8343], ["O", 0.4948, 0.6603, 0.7025], ["N", 0.9857, 0.6587, 0.7043], ["O", 0.6722, 0.3617, 0.6502], ["O", 0.8429, 0.4861, 0.9056], ["N", 0.3535, 0.3822, 0.8381], ["O", 0.1731, 0.1494, 0.7604], ["Hf", 0.3219, 0.3158, 0.9355], ["O", 0.9298, 0.3138, 0.839], ["Sc", 0.3229, 0.7116, 0.8722], ["O", 0.4792, 0.2884, 0.7644], ["O", 0.6507, 0.8253, 0.6524], ["Hf", 0.3091, 0.2094, 0.7271], ["O", 0.8093, 0.3422, 0.7064], ["O", 0.177, 0.3458, 0.9607], ["Sc", 0.9685, 0.4473, 0.8722], ["O", 0.2739, 0.7767, 0.8332], ["O", 0.8125, 0.9683, 0.9095], ["Hf", 0.0035, 0.1706, 0.669], ["Hf", 0.1254, 0.0269, 0.8387], ["Hf", 0.4978, 0.3404, 0.6728], ["Sc", 0.981, 0.1476, 0.8967], ["O", 0.8323, 0.6666, 0.6524], ["N", 0.0515, 0.1483, 0.8557], ["O", 0.6173, 0.9664, 0.7132], ["Hf", 0.8149, 0.8043, 0.9286], ["Hf", 0.8951, 0.2358, 0.7958], ["O", 0.8131, 0.5053, 0.7515], ["Hf", 0.5352, 0.5804, 0.8288], ["O", 0.1824, 0.0237, 0.7016], ["O", 0.3236, 0.4873, 0.9123], ["Sc", 0.6428, 0.3296, 0.7355], ["O", 0.9561, 0.8437, 0.7578], ["Hf", 0.165, 0.6791, 0.6804], ["N", 0.0241, 0.8512, 0.8135], ["Sc", 0.8107, 0.8496, 0.7878], ["O", 0.1613, 0.8206, 0.9586], ["Hf", 0.4098, 0.2532, 0.8581], ["O", 0.6665, 0.1573, 0.912], ["O", 0.6214, 0.1467, 0.7502], ["Sc", 0.4495, 0.7822, 0.8068], ["Hf", 0.4662, 0.9446, 0.7437], ["N", 0.5027, 0.9902, 0.9592], ["Sc", 0.0011, 0.5106, 0.741], ["O", 0.9949, 0.828, 0.9113], ["Hf", 0.6566, 0.4775, 0.9005], ["O", 0.1424, 0.1558, 0.9171], ["O", 0.6377, 0.7839, 0.8105], ["Hf", 0.4886, 0.1478, 0.7925], ["O", 0.1146, 0.3181, 0.7997], ["O", 0.667, 0.5005, 0.6998], ["O", 0.495, 0.9699, 0.7926], ["O", 0.6778, 0.6972, 0.7542], ["Hf", 0.5112, 0.8431, 0.6781], ["O", 0.8415, 0.0435, 0.7868], ["O", 0.6639, 0.3211, 0.9579], ["O", 0.3446, 0.8565, 0.7035], ["Sc", 0.1491, 0.9722, 0.7743], ["Hf", 0.4934, 0.1523, 0.9347], ["N", 0.2905, 0.126, 0.8111], ["Hf", 0.1493, 0.3477, 0.8418], ["O", 0.5001, 0.5098, 0.6516], ["O", 0.6687, 0.8211, 0.9581], ["O", 0.1599, 0.3481, 0.6517], ["O", 0.0048, 0.5263, 0.6525], ["O", 0.3206, 0.3239, 0.6917], ["Hf", 0.3399, 0.0175, 0.6782], ["N", 0.9922, 0.337, 0.9071], ["O", 0.6233, 0.4721, 0.8583], ["Sc", 0.3026, 0.4977, 0.6826], ["O", 0.1658, 0.5233, 0.8606], ["Hf", 0.838, 0.6836, 0.7339], ["O", 0.9995, 0.0027, 0.6513], ["O", 0.8549, 0.6906, 0.9596], ["N", 0.3334, 0.1581, 0.9573], ["O", 0.3279, 0.6527, 0.96], ["Sc", 0.299, 0.3193, 0.7869], ["Hf", 0.6624, 0.9924, 0.9332], ["Sc", 0.0016, 0.663, 0.9348], ["O", 0.4549, 0.6908, 0.8488], ["N", 0.3289, 0.6716, 0.6569], ["Hf", 0.8383, 0.4914, 0.6773], ["O", 0.476, 0.4846, 0.9596], ["Hf", 0.1546, 0.4825, 0.933], ["O", 0.169, 0.5354, 0.7081], ["Sc", 0.7986, 0.1667, 0.7246], ["O", 0.928, 0.3136, 0.7557], ["N", 0.6568, 0.6513, 0.9093], ["Sc", 0.0113, 0.8602, 0.6792], ["Sc", 0.1847, 0.9994, 0.9154], ["O", 0.8281, 0.8004, 0.7005], ["O", 0.8456, 0.1671, 0.651], ["O", 0.956, 0.1549, 0.7089], ["Hf", 0.0814, 0.702, 0.8162], ["O", 0.4252, 0.7576, 0.7598], ["N", 0.4722, 0.1984, 0.7047], ["Sc", 0.3331, 0.8245, 0.938], ["O", 0.4185, 0.5544, 0.7926], ["O", 0.249, 0.0589, 0.8721], ["Hf", 0.7301, 0.4313, 0.8231], ["O", 0.3299, 0.0078, 0.7569], ["Sc", 0.4896, 0.6465, 0.9326], ["Hf", 0.8339, 0.3145, 0.9366], ["O", 0.6799, 0.555, 0.8049], ["N", 0.8175, 0.147, 0.9583], ["O", 0.1695, 0.6595, 0.911], ["N", 0.466, 0.298, 0.9047], ["O", 0.7302, 0.2864, 0.7972], ["N", 0.9959, 0.4917, 0.9581], ["Hf", 0.4756, 0.6135, 0.7487], ["O", 0.3701, 0.17, 0.6483], ["O", 0.491, 0.9873, 0.6534], ["O", 0.9209, 0.5579, 0.8404]]}, "definitions": "The barrier for holes is the channel's valence edge less the insulator's, and that for electrons is the insulator's conduction edge less the channel's. By our own rule, the glass's valence edge passes over one filled level for every 20 anions, which in oxides usually puts it 0.2 to 0.7 eV under the highest, and with nitrogen can put it further. Its conduction edge passes over up to as many empty levels that are spread over fewer than ten atoms.", "run_times": ["r²SCAN and HSE06 on the channel's crystal (4 atoms): 11 s on 16 vCPUs (Intel Xeon).", "melt, quench and vibrations of the glass with PET-MAD, 6 runs (105 atoms): 1,985 to 2,296 s each on 4 vCPUs (AMD EPYC).", "r²SCAN relaxation of the glass in the DFT code, 6 runs (105 atoms): 165 to 854 s each on 16 vCPUs (AMD EPYC, Intel Xeon).", "levels of the glass in the DFT code, once with HSE06 and twice with dielectric-dependent PBE0, 6 runs (105 atoms): 443 to 799 s each on 16 vCPUs (AMD EPYC, Intel Xeon).", "melt and quench of the insulator on the channel with PET-MAD, 10 runs (287 atoms): 928 to 1,371 s each on 16 vCPUs (AMD EPYC, Intel Xeon).", "r²SCAN relaxation of the stack in the DFT code, 10 runs (377 atoms): 457 to 1,034 s each on 16 vCPUs (AMD EPYC, Intel Xeon)."]}